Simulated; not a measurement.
{"formula": "Fr2KScCl6", "space_group": "Fm-3m", "property": "electric field gradients and quadrupole couplings", "method": {"name": "r²SCAN+rVV10", "program": "dft", "known_error": "In our tests on 74 crystals, 83 quadrupole couplings of various elements lay typically 10% from the measured ones, and within 25% four times in five, though small ones can be far off."}, "notes": ["The gradients are for atoms at rest. Vzz is the tensor's principal value of largest size. A coupling is the size of eQVzz/h, for the isotope's tabulated quadrupole moment Q (Stone, IAEA, INDC(NDS)-0833, 2021).", "The values leave out spin–orbit coupling.", "The remaining notes are on the crystal's structure and ground state.", "Nearly all the compounds of Fr from which the hull is built are copies of like elements' compounds, so a missing competing phase is likelier than usual.", "The gap of a halide in r²SCAN+rVV10 is typically 25 to 35% too narrow, by our tests."], "values": {"sites": {"Fr": {"Vzz_1e21_V_per_m2": 0.0}, "K": {"Vzz_1e21_V_per_m2": 0.0}, "Sc": {"Vzz_1e21_V_per_m2": 0.0}, "Cl": {"Vzz_1e21_V_per_m2": 4.46, "asymmetry": 0.0, "Vzz_axis": "along ⟨100⟩ (towards a neighbouring Sc)", "isotope": "35Cl", "quadrupole_coupling_size_MHz": 8.81, "highest_NQR_line_MHz": 4.4}}}, "structure": {"cell": {"a": 10.854}, "sites": [["Fr", "8c", 0.25, 0.25, 0.25], ["K", "4a", 0, 0, 0], ["Sc", "4b", 0.5, 0.5, 0.5], ["Cl", "24e", 0.2714, 0, 0]], "relaxed_in": "r²SCAN+rVV10", "starting_structure": "a guess, made by putting other elements into another crystal's structure, with its cell estimated from like compounds, by learned potentials and a fit to DFT's volumes"}, "ground_state": {"method": "r²SCAN+rVV10", "program": "dft", "energy_above_hull_meV_per_atom": 0, "magnetic_order": "none"}, "notes_on_the_results": {"notes": ["Among the atoms of Cl, Vzz lies along 3 different directions.", "By Löwdin's projections, Cl's p orbital along the axis of Vzz holds 1.81 electrons, and the two across it 1.92 each on average. These counts move charge from anions to cations, so they compare only between sites with like neighbours, and to about 0.03 electron. In our tests an imbalance of under 0.2 electron followed the gradient poorly."]}, "run_times": {"this_property": ["r²SCAN+rVV10 single point with electric field gradients (10 atoms, 5×5×5 k-mesh): 24 s on 4 vCPUs (Intel Xeon).", "r²SCAN+rVV10 single point (10 atoms, 5×5×5 k-mesh): 26 s on 4 vCPUs (Intel Xeon).", "Together these used 3.3 vCPU-minutes."]}}